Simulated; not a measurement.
{"conductor": "Al (fcc)", "space_group": "Fm-3m (225)", "shape": "a free-standing wire along [111]", "atoms_in_the_bare_cut's_repeat": "Al7", "nominal_diameter_nm_at_r²SCAN's_lattice": 0.45, "series": ["The wires of Al (fcc) along [111]"], "about": "The ballistic conductance counts the channels that are open along the current, with the atoms at rest. It's the most that this perfect periodic structure could pass, with ideal contacts, and isn't a resistivity: a real line conducts far less once it's longer than a mean free path, and roughness can scatter its surface's states most.", "method": "Plane-wave PAW DFT in VASP, in r²SCAN, PBEsol and RPBE, at 450 eV, with the datasets Al, about 11 Å of vacuum and no dipole correction. The structure is r²SCAN's, and in PBEsol and RPBE it's scaled evenly to that method's own bulk volume, without being relaxed again. The self-consistent run, which gives the work function, has a Gaussian smearing of 0.06 eV, and k-points that span 60 Å or more. In its fixed potential we took the bands and their slopes at 50 k-points in r²SCAN, on a mesh that is 9 times as fine near the Fermi level. Our own script then continued each level linearly across its cell of that mesh, found the chemical potential at 300 K, and averaged the number of open channels over the electrons' energies. The bulk's values are calculated likewise, along the same direction. The nominal diameter and cross-section are those of a cylinder that holds the conductor's atoms at the bulk's mean volume for an atom. The excess energy is at 0 K, over as much of the bulk crystal as its atoms make. 1 fΩ m² is 10⁻¹⁵ Ω m², and one quantum is 77.5 µS.", "structure_found_by": "Of the round cuts of about this diameter through the crystal, we took the one that breaks the fewest bonds for its girth, by a count of bonds and not by DFT. It keeps r²SCAN's bulk lattice along its axis, in the shortest repeat. PBEsol relaxed all its atoms, both as cut and from a shaken start with no symmetry. The shaken one ended 0.039 eV lower, and r²SCAN then relaxed that. Longer repeats and other packings weren't searched, so it needn't be the lowest form, and a real wire might reconstruct or break up. r²SCAN's relaxation has 0.1 eV of smearing, and k-points that span 40 Å or more. With those it also tried a start with parallel moments and one with mixed signs. No moment of 0.1 μB stayed that lowers the cell by 3 meV, so the final runs start with no spin. r²SCAN was also searched again with its final run's settings, from parallel and mixed moments, and the lowest settled state is taken if it's over 3 meV lower, in that method alone and with no further relaxation.", "tests": "Our sums gave free electrons' exact conductance within 1% in one, two and three dimensions, but they can miscount at a node or a small gap, usually upwards, unless the mesh there is very fine. Several metals' bulk conductances are within about 1% of those that a second code, our DFT code, gave by another method, and CoSi's and CuAl2's within 3%. A finer mesh moved most tested bulks' by at most about 1%. In six wires, of Cu, Ru, Mo, NiAl, CoSi and NbAs, a cutoff of 600 eV, 5 Å more vacuum or denser k-points in the self-consistent run moved r²SCAN's conductance by at most 1.3%, its excess energy by 0.2% and its work function by 0.09 eV (2%). Two other settings matter more. ", "lab_check": "The conductance hasn't been checked against measurements. The work functions missed our check, on 24 clean faces of ten elements, in films of 1.5 nm or more, against Derry, Kern and Worth's recommended values (as arXiv:1902.07811 quotes them). On average r²SCAN's were 0.28 eV (5.9%) off, PBEsol's 0.20 eV (4.2%) and RPBE's 0.41 eV (8.7%), mostly too low, where our mark was 5%. Their changes between faces were 38 to 43% off, against a mark of 35%, though about 89% had the right sign.", "doubts": ["Some of these results are doubtful; see the notes after them."], "results": {"r²SCAN": {"ballistic_conductance_along": {"[111]": {"in_quanta_of_2e2_over_h": 2.01, "per_area_of_the_cross_section_per_fOhm_m2": 0.969, "the_bulk's_per_fOhm_m2": 1.41, "over_the_bulk's": 0.689, "quanta_with_the_chemical_potential_shifted_by_eV": {"-0.2": 1.96, "-0.1": 2.0, "+0.2": 3.02}, "conductivity_over_the_bulk's_if_all_states_had_one_lifetime": 0.606}}, "density_of_states_at_the_chemical_potential_per_eV_and_atom_of_the_conductor": 0.207, "the_bulk's_density_of_states": 0.375, "work_function_eV": 4.48, "excess_energy_eV_per_atom": 1.133, "excess_energy_per_nominal_surface_J_m2": 1.29}, "PBEsol": {"lengths_scaled_by": 1.0072, "ballistic_conductance_along": {"[111]": {"in_quanta_of_2e2_over_h": 2.0, "per_area_of_the_cross_section_per_fOhm_m2": 0.951, "the_bulk's_per_fOhm_m2": 1.48, "over_the_bulk's": 0.644, "quanta_with_the_chemical_potential_shifted_by_eV": {"-0.2": 2.0, "-0.1": 2.0, "+0.1": 2.11, "+0.2": 2.74}, "conductivity_over_the_bulk's_if_all_states_had_one_lifetime": 0.57}}, "density_of_states_at_the_chemical_potential_per_eV_and_atom_of_the_conductor": 0.218, "the_bulk's_density_of_states": 0.405, "work_function_eV": 4.4, "excess_energy_eV_per_atom": 1.185, "excess_energy_per_nominal_surface_J_m2": 1.33}, "RPBE": {"lengths_scaled_by": 1.0187, "ballistic_conductance_along": {"[111]": {"in_quanta_of_2e2_over_h": 2.0, "per_area_of_the_cross_section_per_fOhm_m2": 0.929, "the_bulk's_per_fOhm_m2": 1.46, "over_the_bulk's": 0.637, "quanta_with_the_chemical_potential_shifted_by_eV": {"-0.2": 1.98, "-0.1": 2.0, "+0.1": 2.03, "+0.2": 2.53}, "conductivity_over_the_bulk's_if_all_states_had_one_lifetime": 0.55}}, "density_of_states_at_the_chemical_potential_per_eV_and_atom_of_the_conductor": 0.227, "the_bulk's_density_of_states": 0.411, "work_function_eV": 4.35, "excess_energy_eV_per_atom": 0.952, "excess_energy_per_nominal_surface_J_m2": 1.05}}, "agreement_on_the_conductance_per_area": {"[111]": {"range_across_methods_as_percent_of_their_mean": 4, "it_is": "below the bulk's in every method"}}, "inside_the_wire": {"about": "In r²SCAN. The shares of the conductance along [111] weigh each state by its projections on the atoms' spheres, which favour d orbitals.", "a_bond_joins_atoms_of_the_ideal_cut_within_A": 3.38, "percent_of_the_bulk's_bonds_lost": 57, "mean_change_in_a_bond's_length_percent": -1.8, "widest_distance_across_between_nuclei_A": 3.3, "percent_of_atoms_that_lost_a_bond": 100, "percent_of_the_conductance_on_those": 100}, "structure_in_r²SCAN": {"repeat_A": [[6.908, 0.0, 0.0]], "currents'_directions": {"[111]": [1.0, 0.0, 0.0]}, "atoms_A": [["Al", 0.005, 3.583, 6.154], ["Al", 4.394, 4.273, 7.639], ["Al", 2.58, 5.241, 6.039], ["Al", 2.524, 2.891, 4.668], ["Al", 4.338, 1.923, 6.268], ["Al", 2.231, 2.85, 7.475], ["Al", 4.687, 4.313, 4.832]]}, "notes_on_the_results": {"doubts": ["In PBEsol and RPBE the chemical potential is over 0.05 eV from the self-consistent run's Fermi level, so that run's k-points or smearing may be too coarse, and the work function may be as far off."]}, "run_times": ["r²SCAN relaxation of a bulk crystal, in VASP, 2 runs (1 atoms): 12 to 28 s each on 16 vCPUs (AMD EPYC).", "r²SCAN bands of a bulk crystal, in VASP (1 atoms): 173 s on 16 vCPUs (AMD EPYC).", "PBEsol relaxation of a bulk crystal, in VASP, 2 runs (1 atoms): 6 to 7 s each on 16 vCPUs (AMD EPYC).", "PBEsol bands of a bulk crystal, in VASP (1 atoms): 65 s on 16 vCPUs (AMD EPYC).", "RPBE relaxation of a bulk crystal, in VASP, 2 runs (1 atoms): 6 to 8 s each on 16 vCPUs (AMD EPYC).", "RPBE bands of a bulk crystal, in VASP (1 atoms): 56 s on 16 vCPUs (AMD EPYC).", "PBEsol relaxation of a wire, in VASP, 2 runs (7 atoms): 17 to 42 s each on 16 vCPUs (AMD EPYC).", "r²SCAN relaxation of a wire, in VASP (7 atoms): 66 s on 16 vCPUs (AMD EPYC).", "r²SCAN single point of a wire, in VASP, 4 runs (7 atoms): 62 to 98 s each on 16 vCPUs (AMD EPYC).", "r²SCAN bands of a wire, in VASP (7 atoms): 209 s on 16 vCPUs (AMD EPYC).", "r²SCAN single point of a bulk crystal, in VASP (1 atoms): 54 s on 16 vCPUs (AMD EPYC).", "PBEsol bands of a wire, in VASP (7 atoms): 187 s on 16 vCPUs (AMD EPYC).", "PBEsol single point of a bulk crystal, in VASP (1 atoms): 13 s on 16 vCPUs (AMD EPYC).", "RPBE bands of a wire, in VASP (7 atoms): 190 s on 16 vCPUs (AMD EPYC).", "RPBE single point of a bulk crystal, in VASP (1 atoms): 50 s on 16 vCPUs (AMD EPYC)."]}